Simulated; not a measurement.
{"formula": "CsRbYb2P2", "space_group": "P4mm", "property": "Bader charges", "method": {"name": "r²SCAN+rVV10, with Bader's analysis of the density", "program": "our DFT code", "known_error": "In our tests on over 100 crystals, our DFT code's and VASP's mean charges of an element differed by 0.01 e in the median, and by about 0.3 e at most, in perchlorates, where our DFT code's match a calculation with all the electrons."}, "notes": ["A Bader charge is not an oxidation state: in a salt it's usually smaller, and in an alloy it also counts how the atoms share the space.", "Our own script averages the atoms' charges, and gives any maximum of the density on a bond between two like atoms of a non-metal or metalloid to those atoms.", "The values leave out spin–orbit coupling.", "The remaining notes are on the crystal's structure and ground state.", "r²SCAN binds trivalent Yb too weakly, by about 0.6 eV for each Yb atom beyond its usual error, and divalent YbCl₂ by 0.4, in our tests against measurement.", "r²SCAN puts ytterbium's filled 4f states too high, so the real gap may be much wider than r²SCAN's.", "With spin–orbit coupling a gap in r²SCAN+rVV10 is usually too narrow, so it needn't be nearer the real one than the gap without."], "structure": {"cell": {"a": 4.954, "c": 7.945}, "sites": [["Cs", "1a", 0, 0, 0], ["Rb", "1b", 0.5, 0.5, 0.2464], ["Yb", "2c", 0.5, 0, 0.6214], ["P", "1a", 0, 0, 0.4483], ["P", "1b", 0.5, 0.5, 0.7971]], "relaxed_in": "r²SCAN+rVV10", "starting_structure": "a calculated one from the Open Quantum Materials Database"}, "values": {"mean_charges_e": {"Cs": 0.63, "Rb": 0.71, "Yb": 1.32, "P": -1.99}, "mean_basin_volumes_Å3": {"Cs": 40.7, "Rb": 31.5, "Yb": 19.1, "P": 42.4}}, "ground_state": {"method": "r²SCAN+rVV10", "program": "our DFT code", "energy_above_hull_meV_per_atom": 48, "magnetic_order": "none"}, "notes_on_the_results": {"notes": ["The remaining notes are on the crystal's structure and ground state.", "Spin–orbit coupling takes the ground state's density of states at the Fermi level from 0.00 to 10.44 per eV per atom."]}, "run_times": {"this_property": ["Our DFT code, r²SCAN+rVV10 single point with Bader charges (6 atoms, 192 k-points): 28 s on 4 vCPUs (Intel Xeon)."]}}